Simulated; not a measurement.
{"formula": "Zn4Se3S", "space_group": "R3m", "property": "point defect", "of": {"defect": "interstitial Se"}, "method": {"name": "r²SCAN supercell at one k-point, searched from several starting structures in PBEsol, corrected for its size, and set against HSE06's band edges", "program": "VASP 6.6.1, with our DFT code for the band edges and the permittivity, and pydefect 0.10.1 for the correction", "known_error": "This sort of defect wasn't checked systematically, but donors' levels deeper than 0.1 eV were 0.4 eV from measured ones on average, and anion vacancies' 0.6 eV; formation energies were 0.5 eV off for Schottky and Frenkel pairs, nearly all in halides, and a like calculation of neutral oxygen vacancies was 0.8 eV off."}, "notes": ["Charges from +2 to −2 were calculated, in a supercell of 56 atoms whose images lie 10.5 Å apart. There, at one mean-value k-point, away from Γ, VASP relaxed 22 defect structures with PBEsol, and then, with r²SCAN, the best at each charge that the defect held. A relaxation stops, often at its first step in the second functional, once it is predicted to gain under 4 meV more in the first or 8 meV in the second, and that gain is counted. One that runs out of steps may have up to 50 meV left. The size correction (after Kumagai and Oba) uses a static permittivity of 9.2 to 9.3 by axis.", "The remaining notes are on the crystal's structure and ground state.", "The gap in r²SCAN is typically 20 to 30% too narrow, by our tests."], "caution": "Some of these results are doubtful; see the notes after them.", "structure": {"cell": {"a": 3.957, "c": 38.791}, "sites": [["Zn", "3a", 0, 0, 0], ["Zn", "3a", 0, 0, 0.2482], ["Zn", "3a", 0, 0, 0.4966], ["Zn", "3a", 0, 0, 0.7448], ["Se", "3a", 0, 0, 0.3114], ["Se", "3a", 0, 0, 0.5598], ["Se", "3a", 0, 0, 0.8081], ["S", "3a", 0, 0, 0.0602]], "relaxed_in": "r²SCAN", "starting_structure": "a calculated one from the Alexandria database"}, "values": {"host_band_gap_eV": 2.47, "stable_charges": [1, 0, -2], "transition_levels": [{"charges": "+1/0", "above_valence_band_eV": 0.39, "below_conduction_band_eV": 2.09}, {"charges": "0/-2", "above_valence_band_eV": 2.43, "below_conduction_band_eV": 0.05}], "formation_energy_with_fermi_level_at_valence_band_top_eV": {"+1": 1.9, "0": 2.28, "-1": 5.03, "-2": 7.14}, "formation_energy_with_fermi_level_in_mid_gap_eV": 2.28, "growth_for_these_energies": {"favours_the_defect": "most", "chemical_potentials_from_elements_at_0_K_eV": {"Se": 0.0}, "in_equilibrium_with": ["the phases into which the crystal would decompose, in its place", "elemental Se"]}, "opposite_growth": {"chemical_potentials_from_elements_at_0_K_eV": {"Se": -1.7}, "in_equilibrium_with": ["the phases into which the crystal would decompose, in its place", "elemental Zn", "solid ZnSe from the Materials Project"], "adds_to_formation_energy_eV": 1.7}, "unpaired_electrons": {"+1": 1, "0": 0, "-2": 0}, "capture_of_a_carrier": {"charge_before": 1, "captures": "electron", "zero_phonon_line_eV": 2.09, "relaxation_energy_eV": 0.3, "mean_phonon_energy_meV": 31, "huang_rhys_factor": 9.8, "classical_barrier_to_nonradiative_capture_eV": 2.61, "emission_peak_if_radiative_eV": 1.78, "emission_width_at_300_K_eV": 0.31}}, "ground_state": {"method": "r²SCAN", "program": "our DFT code", "energy_above_hull_meV_per_atom": 9, "magnetic_order": "none"}, "notes_on_the_results": {"notes": ["Aligned by the mean electrostatic potential, HSE06's valence-band top lies 0.35 eV below r²SCAN's, and its conduction-band bottom 0.22 eV above r²SCAN's, whose gap is 1.91 eV with the supercell's settings. Unless it is said below, a deep level stays put while those edges move, so its depth changes by that edge's shift.", "The level (0/−2) takes more than one electron at once (negative U), and there the charge −1 lies 0.31 eV higher.", "At a charge of −2, it has 4 Zn at 2.36 to 2.68 Å, and 2 Zn atoms have moved 0.6 to 0.8 Å off their sites. At a charge of 0, it has 1 S at 2.20 Å and 2 Zn at 2.38 to 2.52 Å, and one S atom has moved 1.1 Å away from it. At a charge of +1, with one unpaired electron and 66% of the atoms' spin on one Se and one S, it has 1 S at 2.13 Å and 1 Zn at 2.46 Å, and one S atom has moved 1.2 Å away from it.", "At a charge of +2 it or the atoms near it can rearrange, but the best such structure that was found misses being stable by 0.14 eV where it comes nearest: it has 1 S at 2.13 Å and 2 Zn at 2.50 Å, and one S atom has moved 1.6 Å away from it.", "These energies put the crystal 9 meV per atom above its competing phases of other formulas, which is within the functional's error, so it is taken as level with them, which narrows the chemical potentials' range or fixes them.", "At a charge of +1 the defect can capture an electron from the conduction-band bottom, which frees 2.09 eV. The atoms then move, by 3.0 amu^½ Å in mass-weighted distance, and give 0.30 eV to phonons, so the emission peaks at 1.78 eV. Of that relaxation, 0.10 eV is the correction for the cell's size, mostly for the ions' polarisation beyond it. The motion and its forces are only those within the cell. By the forces that set off that motion, the phonons' mean energy is 31 meV, and so the Huang–Rhys factor is 9.8. That makes the band 0.23 eV wide at half its height in the cold, and 0.31 eV at 300 K. The two states' parabolas cross 2.6 eV up, which is the classical barrier to capture without light. Any error in HSE06's gap passes into these energies. Stiff modes rule the phonons' mean energy, so the Huang–Rhys factor is a lower bound. In our tests in GaN, this method's emission peaks were 0.15 to 0.9 eV too low.", "That near the conduction-band bottom, and at so high a charge, (0/−2) may not lie in the gap at all, given the error of the correction for the cell's size. Not every starting structure settled in the search for a distortion that traps a hole at a charge of −2, so a lower state at a charge of −1 may have been missed.", "These further numbers aren't settled. At a charge of −1 the search for a trapped hole found one that is bound by 2.21 eV, but without the hole that structure relaxes in PBEsol to 0.12 eV below the counted one at −2.", "These numbers aren't settled, and are only for information. With the Fermi level at the valence-band top, the formation energy came out at 2.04 eV at a charge of +2.", "The level (0/−2) lies inside r²SCAN's own conduction band, and would leave the gap if it moved with that edge to HSE06's. Each charge's spin was chosen at a k-point that splits degenerate levels, and in PBEsol unless another came close there, so a higher one may be the true one. Only its likeliest places were calculated, so a lower one may have been missed. Only the nearest neighbours are listed, so longer bonds may be left out. HSE06 often makes so wide a gap too narrow, by a few tenths of an eV or, in the widest, by over 2 eV, so levels may lie further from one edge or both than is given, and one just inside the true gap may be missed. The edges' error also passes into the formation energies of charged states, and of those with a shallow or localised carrier."]}, "run_times": {"this_property": ["Our DFT code, r²SCAN single point (8 atoms, 64 k-points): 6 s on 4 vCPUs (Intel Xeon Platinum 8488C).", "Our DFT code, HSE06 single point (8 atoms, 64 k-points): 29 s on 16 vCPUs (AMD EPYC).", "Our DFT code, r²SCAN single point with band energies (8 atoms, 121 k-points, bands at 4 k-points): 11 s on 4 vCPUs (Intel Xeon Platinum 8488C).", "Our DFT code, r²SCAN DFPT Γ-point phonons, permittivity and Born charges with their ground state (8 atoms, 100 k-points, further k-points of its own for the field's response): 3.2 min on 4 vCPUs (AMD EPYC 7R32).", "pydefect, finite-size charge corrections, 27 runs: 2 to 4 s each on 4 vCPUs (AMD EPYC), summing to 70 s.", "Its runs, timed or not, include those on the perfect crystal, and any on an element, but not those behind its hull of competing phases."]}}